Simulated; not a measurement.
{"formula": "AgGa11Sn", "space_group": "C2/m", "property": "orbital make-up of the electronic states", "method": {"name": "r²SCAN, with Löwdin's projections of the states", "program": "our DFT code", "known_error": "In our tests on 61 crystals, our DFT code and VASP agreed within 0.05 eV on a centre and 1 point on a share nine times in ten, but another choice of orbitals often changes a share by 10 to 60% of itself, and typically moves a centre by 0.1 eV, or by 0.3 for an early metal's d and 0.7 for a metal's p."}, "notes": ["Our DFT code projects the states on free atoms' orbitals, made orthogonal by Löwdin's method, and our own script averages over energy, so counts and shares are approximate.", "A shell's centre is the mean energy of the middle 80% of its filled states, over all its element's atoms, and its marks are the means around their 10% and 90% points. Its count includes its share of the bonds, so a formally empty shell has one too.", "Energies are from the Fermi level, and states are counted down to −12 eV, or −17 for Ga 4s, Ga 4p, Sn 5s and Sn 5p. A shell may have gaps between its marks, so its centre is a mean and needn't be a level. Weight in a distant band can pull a mark far out, and the centre too.", "Densities of states are of both spins, and are converged to about 5%, except beside narrow peaks and in dips. Those at the Fermi level are averaged over about 0.1 eV, so beside a steep edge they take in its tail.", "The rest of the states lies in shells that aren't named, such as most elements' outer s, or in no orbital, as between the atoms. Most metals' empty p shells aren't projected on, so their neighbours' counts and shares take in part of that weight.", "These states are calculated without spin–orbit coupling, which would split Sn 5p.", "The remaining notes are on the crystal's structure and ground state.", "r²SCAN puts grey tin, the reference for Sn, about 0.1 eV per atom too far below white tin, the metal (against the real difference in Mehl et al., arXiv:2010.07168). So a metal's formation energy can be about 0.1 eV too high for each Sn atom, as our fit to measured intermetallics also finds, with a wide scatter. That changes its energy above the hull only where elemental Sn is a competing phase."], "values": {"filled_shells": {"Ag 4d": {"electrons_per_atom": 9.7, "centre_eV": -5.59, "lower_mark_eV": -6.6, "upper_mark_eV": -4.3}, "Ga 4s": {"electrons_per_atom": 1.2, "centre_eV": -5.53, "lower_mark_eV": -9.9, "upper_mark_eV": -1.3}, "Ga 4p": {"electrons_per_atom": 1.9, "centre_eV": -4.16, "lower_mark_eV": -9.1, "upper_mark_eV": -0.7}, "Sn 5s": {"electrons_per_atom": 1.5, "centre_eV": -6.52, "lower_mark_eV": -9.9, "upper_mark_eV": -2.1}, "Sn 5p": {"electrons_per_atom": 2.2, "centre_eV": -3.1, "lower_mark_eV": -8.1, "upper_mark_eV": -0.5}}, "states_at_the_fermi_level_per_eV_per_atom": 0.36, "mean_states_per_eV_per_atom_in_ranges_from_the_fermi_level": {"−1.5 to 0 eV": 0.37, "−0.3 to 0 eV": 0.34, "0 to 0.3 eV": 0.39, "0 to 1.5 eV": 0.4}, "shares_at_the_fermi_level_percent": {"Ga 4p": 62, "Ga 4s": 23, "Sn 5p": 8, "Sn 5s": 2, "Ag 4d": 1, "the rest": 4}, "states_at_the_fermi_level_per_eV_per_atom_of_its_element": {"Ag 4d": 0.067, "Ga 4s": 0.098, "Ga 4p": 0.26, "Sn 5s": 0.079, "Sn 5p": 0.39}}, "structure": {"cell": {"a": 5.176, "b": 16.136, "c": 6.144, "beta": 100.24}, "sites": [["Ag", "2a", 0, 0, 0], ["Ga", "2b", 0, 0.5, 0], ["Ga", "4f", 0.25, 0.25, 0.5], ["Ga", "8j", 0.1535, 0.1075, 0.6983], ["Ga", "8j", 0.208, 0.3292, 0.8813], ["Sn", "2d", 0, 0.5, 0.5]], "relaxed_in": "r²SCAN", "starting_structure": "a calculated one from the Alexandria database"}, "ground_state": {"method": "r²SCAN", "program": "our DFT code", "energy_above_hull_meV_per_atom": 175, "magnetic_order": "none"}, "notes_on_the_results": {"notes": ["Within 1.5 eV of the Fermi level the density of states, per eV and atom and averaged over about 0.1 eV, is highest (0.42) at +0.50 eV. Within 1.5 eV of the Fermi level it is lowest (0.34) at −0.15 eV."]}, "run_times": {"this_property": ["Our DFT code, r²SCAN single point with density of states (13 atoms, 294 k-points, 2,156-point k-mesh for the density of states): 1.7 min on 16 vCPUs (Intel Xeon)."]}}